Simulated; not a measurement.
{"step": "CH3* → CH2* + H*", "face": "Ru(10-11)", "about": "Part of a network of reactions for the thermal atomic layer deposition of Ru on itself. The slab was cut from the crystal at rev-vdW-DF2's lattice (a = 2.711, c = 4.276 Å), and is 6.5 Å thick, with its lowest 50% of atoms held. In rev-vdW-DF2 its surface energy is 10% above that of the lowest face that was tried, (0001). In rev-vdW-DF2's tests of this slab with Cl, CO and an adatom, a finer k-mesh than the energies' moved an energy of adsorption by up to 0.02 eV (1.0%), a wider cell (where the site was the same) by 0.008 eV (0.4%), and more held layers by 0.09 eV (4.8%), where the percentages are of those energies' mean size.", "method": "Plane-wave PAW DFT in our DFT code. rev-vdW-DF2 made the structures and vibrations, from starts that learned potentials proposed, and r²SCAN+rVV10, optB88-vdW and RPBE are single points on those structures. optB88-vdW is close kin to rev-vdW-DF2, so their agreement shows little, and RPBE has no dispersion, so it binds large fragments too weakly. A star marks what is adsorbed. Each fragment is alone in its cell on a clean face, where a film that grows is crowded and rough. Energies are electronic, with no zero-point energy unless they say so. The slab is Ru56, with its lowest 28 atoms held, in a cell of 0.93 nm² by 22.5 Å, with a dipole correction. Its k-mesh is 2×2 shifted for structures and 3×3 for energies, which are extrapolated from a Gaussian smearing of 0.2 eV. Each energy had a search for lower electronic states. rev-vdW-DF2's also tested for a magnet, and the other methods have spin only where it found one. Wavenumbers are with the slab held still, so by the reduced mass the stretch of a bond to one of its atoms is too low, by up to about half where that atom is much the lighter. Reactants and products are each at their lowest found, and apart, from runs that aren't among those timed here. Atoms count as bonded within 1.22 times the sum of their covalent radii plus 0.1 Å, and hollows of different stacking aren't told apart.", "search": "The learned potential PET-MAD began 18 scans and 40 guesses with the bonds half made, and refined the lowest, which it also tried at 24 other places. Another learned potential climbed from 32 copies of the lowest tops. DFT tried 4 of the lowest paths, and a lower one may exist. Moves between sites and conformers are taken to be faster than the step. One calculator jumped between all these structures, which is the likely cause of any warning on its trajectory's energy.", "known_errors": ["Against 15 barriers of small molecules on Ru, Rh, Ir and NiAl, derived from measurements (three are those of functionals that match molecular beams, one of them RPBE), the mean absolute error was 0.41 eV (46% of the mean size) in rev-vdW-DF2, 0.50 (55%) in r²SCAN+rVV10, 0.35 (39%) in optB88-vdW and 0.16 (18%) in RPBE. On average rev-vdW-DF2 put the 7 from the gas 0.56 eV (77%) too low, the 5 splittings on the surface 0.29 eV (31%) too low and the 3 recombinations 0.28 eV (22%) too high. In rev-vdW-DF2, 29 differences between them of over 0.2 eV (0.87 on average) were 58% off, and 86% had the right sign. So rev-vdW-DF2 missed our pass mark (0.2 eV and 25%, with differences under 50% off and 85% right in sign). RPBE met it. Trends between faces are barely tested. No measured case had a halogen, a precursor or a large ligand, or was on Mo or a silicide.", "A random 162 steps were searched again on PET-MAD alone, about three times as hard and from another seed. In rev-vdW-DF2 its top was over 0.1 eV lower (about 14% of a typical barrier) in 24, and that much higher in 11. Only 10 of the lower ones were converged saddles that lead to the products, and those were at most 0.5 eV lower.", "As a test of the program alone, VASP made r²SCAN+rVV10 single points on the same structures for 1099 steps of smaller fragments without spin. Its barriers differed from our DFT code's by a mean 0.004 eV (0.6% of their mean size), and by at most 0.03."], "outcome": "The top is a saddle that was converged on DFT's forces, with a negative curvature along its mode. DFT relaxations from its two sides gave the structures before and after it. Those could stop at 0.05 eV/Å, so either may be a shelf and no true minimum.", "top_above_the_reactants_eV": {"rev-vdW-DF2": 0.43, "r²SCAN+rVV10": 0.43, "optB88-vdW": 0.48, "RPBE": 0.47, "range": "0.05 eV, 11% of their mean size (0.05 eV without RPBE)"}, "reaction_energy_eV": {"rev-vdW-DF2": -0.28, "r²SCAN+rVV10": -0.34, "optB88-vdW": -0.21, "RPBE": -0.23, "range": "0.13 eV, 49% of their mean size (0.13 eV without RPBE)", "signs": "agree"}, "rates": {"about": "By transition-state theory, at kT/h over the highest in free energy of the top and the two sides, with no tunnelling, diffusion or count of equivalent paths. Where two fragments meet, a constant is per site, and is to be multiplied by both coverages. The adsorbate's atoms vibrate harmonically on a rigid slab, with imaginary modes and those under 50 cm⁻¹ raised to that, which understates the entropy of what is loosely bound.", "°C": [200, 300, 400], "forward": {"rev-vdW-DF2_zero_point_change_to_the_top_eV": -0.12, "rev-vdW-DF2_prefactor_over_the_top_at_300_°C_per_s": "6.0e+12", "log10_rate_constant_per_s": {"rev-vdW-DF2": [9.5, 10.1, 10.5], "r²SCAN+rVV10": [9.4, 10.0, 10.5], "optB88-vdW": [8.9, 9.6, 10.1], "RPBE": [9.0, 9.7, 10.2], "range": [0.6, 0.5, 0.4], "range_without_RPBE": [0.6, 0.5, 0.4]}}, "backward": {"rev-vdW-DF2_zero_point_change_to_the_top_eV": 0.01, "rev-vdW-DF2_prefactor_over_the_top_at_300_°C_per_s": "1.3e+13", "log10_rate_constant_per_s": {"rev-vdW-DF2": [5.5, 6.9, 7.8], "r²SCAN+rVV10": [4.8, 6.3, 7.4], "optB88-vdW": [5.7, 7.0, 8.0], "RPBE": [5.5, 6.9, 7.9], "range": [0.9, 0.7, 0.6], "range_without_RPBE": [0.9, 0.7, 0.6]}}}, "in_rev-vdW-DF2": {"apart": {"CH3*": "C to 3 Ru", "CH2*": "C to 3 Ru; H to 1 Ru", "H*": "H to 3 Ru"}, "along_the_path": {"before": {"eV_against_the_top_on_the_structures_mesh": -0.41, "parting_C1–H4_Å": 1.12, "bonded": "C to 3 Ru"}, "top": {"eV_against_the_top_on_the_structures_mesh": 0.0, "parting_C1–H4_Å": 1.61, "bonded": "C to 3 Ru; H to 1 Ru (×2)"}, "after": {"eV_against_the_top_on_the_structures_mesh": -0.58, "parting_C1–H4_Å": 2.61, "bonded": "C to 3 Ru; H to 1 Ru; H to 2 Ru"}}, "at_the_top": {"bonds_to_the_slab_Å": {"C1–Ru(s)": [2.09, 2.11, 2.23], "H3–Ru(s)": [1.91], "H4–Ru(s)": [1.67]}, "own_bonds_Å": {"C1–H2": 1.1, "C1–H3": 1.18}, "bader_charge_e": -0.39, "bader_charges_e": {"C1": -0.44, "H2": 0.09, "H3": -0.0, "H4": -0.05}, "work_function_eV": {"clean": 5.2, "with_it": 4.83}, "d_band_centre_of_the_bonded_atoms_when_clean_eV": -1.38, "largest_move_of_a_slab_atom_Å": 0.07, "wavenumbers_cm-1": "865i 262 304 331 544 553 743 909 1431 1801 2226 2966", "structure_Å": "C1 0.00 0.00 1.43; H2 -0.09 -0.54 2.39; H3 0.36 1.05 1.81; H4 -1.58 0.30 1.42; Ru(s) -1.33 0.09 -0.21; Ru(s) 0.91 -1.27 0.05; Ru(s) 0.94 1.47 0.04"}}, "run_times": ["a search for a fragment's poses with the learned potential PET-MAD (60 atoms): 90 s on 16 vCPUs (AMD EPYC).", "a search for a step's saddles with the learned potential PET-MAD (60 atoms): 513 s on 16 vCPUs (AMD EPYC).", "rev-vdW-DF2 search for a saddle and its ends in our DFT code, with the learned potential PET-MAD choosing the steps, 2 runs (60 atoms): 261 to 432 s each on 16 vCPUs (AMD EPYC).", "rev-vdW-DF2 relaxation of a slab in our DFT code (56 atoms): 27 s on 16 vCPUs (AMD EPYC).", "rev-vdW-DF2 single point on a slab in our DFT code, with a search for lower electronic states, 3 runs (56 to 60 atoms): 19 to 300 s each on 16 vCPUs (AMD EPYC, Intel Xeon).", "r²SCAN+rVV10 single point on a slab in our DFT code, with a search for lower electronic states, 2 runs (56 to 60 atoms): 134 to 235 s each on 16 vCPUs (AMD EPYC, Intel Xeon).", "optB88-vdW single point on a slab in our DFT code, with a search for lower electronic states, 2 runs (56 to 60 atoms): 45 to 62 s each on 16 vCPUs (AMD EPYC).", "RPBE single point on a slab in our DFT code, with a search for lower electronic states, 2 runs (56 to 60 atoms): 33 to 65 s each on 16 vCPUs (AMD EPYC, Intel Xeon).", "searches for saddles and their ends with a learned potential, and not DFT (60 atoms): 7 s on one shared H100.", "rev-vdW-DF2 force constants of an adsorbate by finite differences in our DFT code (60 atoms): 297 s on 16 vCPUs (Intel Xeon)."]}